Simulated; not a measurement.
{"reaction": "Sc(hfac)3 + H2O → Sc(OH)(hfac)2 + Hhfac", "what": "Exchange of hfac in tris(hexafluoroacetylacetonato)scandium with H2O, in the gas", "ligands": {"hfac": "hexafluoroacetylacetonato", "OH": "hydroxo"}, "about": "Each species is calculated as one uncharged molecule in vacuum, in its lowest form found, whatever its form in a real solid, liquid or vapour. Molecules are chosen to fill series, and some have never been made.", "series": ["Exchange of hfac in M(hfac)3 with H2O, in the gas", "Exchange of X in ScX3 with H2O, in the gas"], "method": {"program": "The DFT code, in Gaussian basis sets, with all electrons and scalar relativity (X2C).", "structures": "Shapes, conformers and spins were searched with the learned potential OrbMol-v2. The lowest few of each spin were then relaxed in PBE0-D3(BJ), which also gave the harmonic vibrations. That used x2c-TZVPPall on C and H, and the energies' basis on other atoms.", "energies": "Single points on those structures, each with a search for lower electronic states, in x2c-TZVPPall (quadruple zeta from K on) with added diffuse functions, and with no counterpoise correction. Open shells are unrestricted, and so is a singlet where that lowers it. Each species has the spin that is lowest in ωB97M-V, which is the main method. ωB97M(2) is a double hybrid.", "thermal_terms": "An ideal gas at 1 bar, of rigid rotors with PBE0-D3(BJ)'s unscaled harmonic vibrations. The entropy of modes under about 100 cm⁻¹ is damped by Grimme's formula. Only one conformer counts, so entropies and free energies of floppy molecules are rough. All the methods share these terms, and the spin–orbit shift.", "charges_and_bond_orders": "Intrinsic charges and spin populations come from the DFT code's own form of intrinsic atomic orbitals, and bond orders are Wiberg–Mayer indices in similar orbitals.", "spin_orbit_coupling": "Only degenerate radicals' first-order lowering is counted, from their PBE0 orbitals, or for a free atom from the DFT code's built-in PBE atom."}, "check_against_measurements": "This reaction counts as unchecked, as the check had too few cases like it. On 30 measured exchange enthalpies (nearly all the mean, per ligand, of replacing all of a centre's halides, methyls or hydrides with HF or water), ωB97M-V is off by a mean of 5 kJ/mol (11%), and passes the marks that were set beforehand.", "check_of_the_search": "Of 139 random reactions that were searched again, with 2.5 times the effort and other random starts, 0 of 263 species and 2 of 32 saddles came out over 4 kJ/mol lower. The largest fall in a barrier was 41 kJ/mol (13%). The reaction enthalpies moved by a mean of 0.1 kJ/mol (0.04%). That leaves out 1 whose repeat hadn't ended.", "products_less_reactants": {"enthalpy_at_298_K_kJ_per_mol": {"ωB97M-V": 98.7, "PBE0-D3(BJ)": 92.1, "r²SCAN-D4": 94.2, "ωB97M(2)": 101.8}, "agreement": "The 4 values agree on its sign. They span 10 kJ/mol, or 10% of ωB97M-V's.", "its_parts_kJ_per_mol": {"ωB97M-V electronic energy": 99.3, "spin–orbit shift": 0.0, "PBE0-D3(BJ) zero-point energy": 4.0, "heating to 298 K": -4.6}, "PBE0-D3(BJ)_entropy_at_298_K_J_per_mol_K": 64, "ωB97M-V_Gibbs_energy_at_1_bar_kJ_per_mol": {"298 K": 80, "500 K": 64, "700 K": 49}, "D3(BJ)_dispersion's_part_of_PBE0's_value_kJ_per_mol": 13.9}, "barrier": {"path": "One step, in the reactant's spin, in which one molecule of the co-reactant binds to the centre, and passes a hydrogen to the leaving ligand's donor atom. No other mechanism was searched, and one may be faster. Any complex of the two reactants isn't calculated here. Where a Lewis acid meets a base such as NH3 or H2O, the barrier from their complex can be higher by 100 kJ/mol or more.", "no_result": "In 32 tries the learned potential OrbMol-v2 found no saddle point that joins these reactants and products. That doesn't show that there is none."}, "species": [{"species": "Sc(hfac)3", "name": "tris(hexafluoroacetylacetonato)scandium", "formula": "C15H3F18O6Sc", "spin": "singlet", "starts_relaxed": {"by the learned potential": 32, "by DFT, until clearly higher": 2}, "in_PBE0-D3(BJ)": {"bonds_to_the_centre": [{"ligand": "hfac", "count": 3, "binds": "by 2 of its 2 possible donor atoms", "distances_Å": {"Sc–O": [2.088, 2.089]}, "sum_of_those_bonds'_orders": 0.83, "ligand's_intrinsic_charge_e": -0.5}], "angles_degrees": {"O–Sc–O": [81, 92, 93, 95, 96, 169, 170]}, "centre's_charge_e": {"intrinsic": 1.5, "Bader": 2.23}, "dipole_moment_D": 0.01, "highest_filled_level_eV": -8.34, "orbital_gap_eV": 4.77, "zero_point_energy_kJ_per_mol": 531.1, "entropy_at_298_K_J_per_mol_K": 959, "strongest_harmonic_infrared_bands_[cm⁻¹,km/mol]": [[1206, 1222], [1244, 1691], [1278, 1548], [1525, 583], [1699, 1751]], "atoms_Å": "Sc 0.000 0.000 0.000; F -1.930 -2.126 -3.789; C -0.727 -1.615 -4.044; F -0.890 -0.439 -4.645; F -0.101 -2.431 -4.890; C 0.047 -1.429 -2.730; O -0.516 -0.666 -1.911; C 1.256 -2.093 -2.552; C 1.964 -1.943 -1.365; C 3.298 -2.686 -1.186; F 3.226 -3.501 -0.137; F 3.622 -3.411 -2.255; F 4.276 -1.808 -0.969; O 1.635 -1.244 -0.379; H 1.642 -2.725 -3.333; F -3.705 -2.928 2.745; C -2.476 -2.894 2.233; F -2.360 -3.898 1.365; F -1.609 -3.093 3.223; C -2.172 -1.562 1.530; O -1.021 -1.497 1.039; C -3.151 -0.576 1.487; C -2.896 0.630 0.844; C -3.991 1.708 0.806; F -4.306 1.989 -0.456; F -3.548 2.822 1.386; F -5.101 1.326 1.436; O -1.835 0.963 0.268; H -4.108 -0.748 1.949; F 2.751 4.678 -0.627; C 2.034 3.725 -1.220; F 0.977 4.295 -1.792; F 2.783 3.175 -2.174; C 1.574 2.640 -0.233; O 0.896 1.728 -0.760; C 1.931 2.743 1.107; C 1.531 1.765 2.011; C 1.929 1.899 3.489; F 2.648 0.844 3.862; F 0.835 1.951 4.246; F 2.648 2.996 3.723; O 0.852 0.743 1.757; H 2.519 3.580 1.444"}}, {"species": "H2O", "name": "water", "formula": "H2O", "smiles": "O", "spin": "singlet"}, {"species": "Sc(OH)(hfac)2", "name": "bis(hexafluoroacetylacetonato)(hydroxo)scandium", "formula": "C10H3F12O5Sc", "spin": "singlet", "starts_relaxed": {"by the learned potential": 32, "by DFT, until clearly higher": 3}, "in_PBE0-D3(BJ)": {"bonds_to_the_centre": [{"ligand": "OH", "count": 1, "distances_Å": {"Sc–O": 1.833}, "bond_order": 1.06, "relaxed_force_constant_N_per_m": 400, "ligand's_intrinsic_charge_e": -0.41}, {"ligand": "hfac", "count": 2, "binds": "by 2 of its 2 possible donor atoms", "distances_Å": {"Sc–O": [2.098, 2.099]}, "sum_of_those_bonds'_orders": 0.81, "ligand's_intrinsic_charge_e": -0.52}], "angles_degrees": {"O–Sc–O": [80, 87, 109, 110, 141]}, "centre's_charge_e": {"intrinsic": 1.46, "Bader": 2.17}, "dipole_moment_D": 0.47, "highest_filled_level_eV": -8.23, "orbital_gap_eV": 4.93, "zero_point_energy_kJ_per_mol": 386.9, "entropy_at_298_K_J_per_mol_K": 765, "strongest_harmonic_infrared_bands_[cm⁻¹,km/mol]": [[1208, 989], [1242, 1108], [1279, 994], [1538, 550], [1702, 991]], "atoms_Å": "Sc 0.000 0.000 0.000; O 0.012 -0.013 -1.833; H 0.019 -0.017 -2.784; F -4.545 -2.369 1.918; C -3.311 -2.553 1.450; F -3.393 -3.287 0.343; F -2.621 -3.239 2.358; C -2.597 -1.226 1.146; O -1.436 -1.363 0.696; C -3.259 -0.027 1.390; C -2.621 1.182 1.135; C -3.361 2.497 1.428; F -3.456 3.222 0.316; F -2.686 3.203 2.333; F -4.592 2.293 1.896; O -1.464 1.339 0.683; H -4.261 -0.036 1.784; F 4.518 2.397 1.946; C 3.290 2.574 1.458; F 2.588 3.273 2.347; F 3.388 3.292 0.342; C 2.581 1.242 1.164; O 1.427 1.373 0.695; C 3.240 0.048 1.435; C 2.605 -1.165 1.189; C 3.340 -2.476 1.511; F 3.451 -3.217 0.411; F 2.653 -3.169 2.416; F 4.565 -2.265 1.993; O 1.454 -1.329 0.723; H 4.236 0.062 1.842"}}, {"species": "Hhfac", "name": "hexafluoroacetylacetone (enol)", "formula": "C5H2F6O2", "smiles": "O=C(/C=C(\\O)C(F)(F)F)C(F)(F)F", "spin": "singlet"}], "run_times": ["search over shapes, conformers and spins, with the learned potential OrbMol-v2, 4 runs (3 to 43 atoms): 13 to 430 s each on 4 vCPUs (AMD EPYC, Intel Xeon).", "PBE0-D3(BJ) relaxations and vibrations, in the DFT code (43 atoms): 1,069 s on 32 vCPUs (AMD EPYC).", "single points in four functionals, with PBE0's charges and bond orders, in the DFT code (43 atoms): 569 s on 32 vCPUs (AMD EPYC).", "PBE0-D3(BJ) relaxations and vibrations, in the DFT code (3 atoms): 7 s on 4 vCPUs (AMD EPYC).", "single points in four functionals, with PBE0's charges and bond orders, in the DFT code (3 atoms): 13 s on 4 vCPUs (AMD EPYC).", "PBE0-D3(BJ) relaxations and vibrations, in the DFT code (31 atoms): 2,233 s on 16 vCPUs (AMD EPYC).", "single points in four functionals, with PBE0's charges and bond orders, in the DFT code (31 atoms): 443 s on 16 vCPUs (AMD EPYC).", "PBE0-D3(BJ) relaxations and vibrations, in the DFT code (15 atoms): 81 s on 8 vCPUs (AMD EPYC).", "single points in four functionals, with PBE0's charges and bond orders, in the DFT code (15 atoms): 58 s on 8 vCPUs (AMD EPYC).", "search for the saddle point, with the learned potential OrbMol-v2 (46 atoms): 1,411 s on 4 vCPUs (Intel Xeon)."]}